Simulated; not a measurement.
{"series": "Re through openings in graphene", "what_changes": "the opening", "about": "These values are gathered from the members' own records, and the series may have further members that aren't given here. A pair of members is compared in the methods that have both. The methods disagree on it if two put it in opposite orders, each by more than any stated margin, and it's otherwise too close to tell if one is within that margin. Signs are counted likewise. A percentage is null where the mean size is within the margin. Agreement between methods doesn't show that they're right.", "quantities": [{"quantity": "the barrier for one neutral atom to pass through, from where it lands on the upper face (0 where it falls into the opening; a low one can hide a deep trap, as it leaves out the energy to get away), in eV", "methods_and_checks": ["Plane-wave PAW DFT in our DFT code, on a neutral, free-standing sheet. r²SCAN+rVV10 (in TaS₂ and NbS₂, rev-vdW-DF2) relaxed the minima and paths, which the learned potential PET-MAD-S 1.6 proposed, and the other functionals are single points at its structures. The barriers are unchecked, as we found no measured one for a metal's passage through a known opening. Against related measurements, mostly on supported sheets or bulk crystals, r²SCAN+rVV10 missed two of our marks. Taking a top under the free atom's energy plus 0.3 eV as passable, it gave 4 of 5 reported outcomes (3 of them inferred with DFT's help), but not the only one that was blocked, Au at bilayer silica. For K on graphene it gave a binding 46% (0.46 eV) stronger, and a height just over 7% lower, than those on graphite, against marks of 25% and 7%. It met our marks on 6 bond lengths in graphene's holes (1.2% off on average; 4 are EXAFS fits of N-doped carbon powders) and on adatoms' sites and magnetism (5 of 6 right, but not Co's site). The search can miss a lower path or minimum. A second one, with other random starts and twice the effort, moved 5 of 58 random cases' barriers by over 0.1 eV: one down by 0.4 eV (53%), and four up by 8 to 14%. Another learned potential led DFT to a barrier over 0.1 eV lower in 2 of 27 (by 4 to 5%), and to such a deeper minimum in 1 of 28 (by 7% of its binding). Cells about twice as large moved 10 barriers by 0.05 eV on average (1.5% of their mean, but 45% of the smallest), and their binding energies by up to 7%, though the cases that depend most on the k-mesh weren't among them. In 4 cases VASP, on the same structures, differed by up to 0.02 eV in the barrier (at most 8%) and up to 0.13 eV in the binding energy (29% of that one)."], "members": [{"member": "a 21.8° tilt boundary of pentagons and heptagons", "note": "In r²SCAN+rVV10 the cell's moment is 5 μB at the upper landing and 0 at the top, so the barrier assumes that the spin changes freely on the way.", "r²SCAN+rVV10": 2.99, "HSE06+rVV10": 3.51, "rev-vdW-DF2": 2.14, "RPBE": 2.45}, {"member": "a Stone–Wales defect", "r²SCAN+rVV10": 3.34, "HSE06+rVV10": 3.25, "rev-vdW-DF2": 3.09, "RPBE": 3.21}, {"member": "no defect", "note": "In r²SCAN+rVV10 the cell's moment is 5 μB at the upper landing and 1 at the top, so the barrier assumes that the spin changes freely on the way.", "r²SCAN+rVV10": 5.7, "HSE06+rVV10": 6.29, "rev-vdW-DF2": 5.16, "RPBE": 5.35}, {"member": "a single C vacancy", "note": "In r²SCAN+rVV10 the cell's moment is 1 μB at the upper landing and 3 at the top, so the barrier assumes that the spin changes freely on the way. In r²SCAN+rVV10 the opening holds the atom 8.0 eV more tightly than the perfect sheet does, so getting away costs more than passing.", "r²SCAN+rVV10": 3.68, "HSE06+rVV10": 3.76, "rev-vdW-DF2": 3.82, "RPBE": 3.82}, {"member": "a single C vacancy whose 3 rim atoms are replaced by N", "note": "A trap lies on the path, out of which the atom has to climb about 2.5 eV in r²SCAN+rVV10, more than the barrier from above. In r²SCAN+rVV10 the opening holds the atom 4.3 eV more tightly than the perfect sheet does, so getting away costs more than passing.", "r²SCAN+rVV10": 2.35, "HSE06+rVV10": 2.58, "rev-vdW-DF2": 2.06, "RPBE": 2.1}, {"member": "a divacancy", "note": "In r²SCAN+rVV10 the opening holds the atom 8.2 eV more tightly than the perfect sheet does, so getting away costs more than passing.", "r²SCAN+rVV10": 1.54, "HSE06+rVV10": 1.48, "rev-vdW-DF2": 1.63, "RPBE": 1.74}, {"member": "a divacancy rebuilt as three pentagons and three heptagons", "r²SCAN+rVV10": 1.88, "HSE06+rVV10": 1.76, "rev-vdW-DF2": 1.89, "RPBE": 1.94}, {"member": "a divacancy whose 4 rim atoms are replaced by N", "note": "A negative barrier means that those single points put the top's structure under the landing's, so that they show no barrier at that structure. In r²SCAN+rVV10 the opening holds the atom 7.0 eV more tightly than the perfect sheet does, so getting away costs more than passing.", "r²SCAN+rVV10": 0.05, "HSE06+rVV10": -0.01, "rev-vdW-DF2": 0.09, "RPBE": 0.2}, {"member": "a divacancy whose 4 rim atoms are replaced by N and O in turn", "note": "From above the atom relaxes as far as it does from below, so no barrier was found on the way in. What holds it back is the depth of its minimum. In r²SCAN+rVV10 the opening holds the atom 4.2 eV more tightly than the perfect sheet does, so getting away costs more than passing.", "r²SCAN+rVV10": 0.0}, {"member": "a divacancy whose 4 rim atoms are replaced by O", "note": "From above the atom relaxes as far as it does from below, so no barrier was found on the way in. What holds it back is the depth of its minimum. Another drop stopped further out, at a height of 0.6 Å and 0.3 eV higher in r²SCAN+rVV10, and the hop in from there wasn't climbed. In r²SCAN+rVV10 the opening holds the atom 2.6 eV more tightly than the perfect sheet does, so getting away costs more than passing.", "r²SCAN+rVV10": 0.0}, {"member": "a divacancy whose 4 rim atoms each carry one H", "note": "A trap lies on the path, out of which the atom has to climb about 3.7 eV in r²SCAN+rVV10, more than the barrier from above. The highest hop stays outside the sheet, on one face, so the crossing itself is easier than the barrier. In r²SCAN+rVV10 the cell's moment is 3 μB at the upper landing and 5 at the top, so the barrier assumes that the spin changes freely on the way. In r²SCAN+rVV10 the opening holds the atom 2.7 eV more tightly than the perfect sheet does, so getting away costs more than passing.", "r²SCAN+rVV10": 0.36, "HSE06+rVV10": 0.35, "rev-vdW-DF2": 0.65, "RPBE": 0.52}, {"member": "a trivacancy", "note": "In r²SCAN+rVV10 the opening holds the atom 9.3 eV more tightly than the perfect sheet does, so getting away costs more than passing.", "r²SCAN+rVV10": 0.25, "HSE06+rVV10": 0.12, "rev-vdW-DF2": 0.36, "RPBE": 0.38}, {"member": "a four-atom hole (one C and its three neighbours)", "note": "From above the atom relaxes as far as it does from below, so no barrier was found on the way in. What holds it back is the depth of its minimum. In r²SCAN+rVV10 the opening holds the atom 6.3 eV more tightly than the perfect sheet does, so getting away costs more than passing.", "r²SCAN+rVV10": 0.0}, {"member": "a four-atom hole (one C and its three neighbours) whose 6 rim atoms each carry one H", "note": "A trap lies on the path, out of which the atom has to climb about 2.2 eV in r²SCAN+rVV10, more than the barrier from above. In r²SCAN+rVV10 the cell's moment is 3 μB at the upper landing and 1 at the top, so the barrier assumes that the spin changes freely on the way. In r²SCAN+rVV10 the opening holds the atom 1.7 eV more tightly than the perfect sheet does, so getting away costs more than passing.", "r²SCAN+rVV10": 0.44, "HSE06+rVV10": 0.73, "rev-vdW-DF2": 0.36, "RPBE": 0.57}, {"member": "a six-atom hole (one ring)", "note": "From above the atom relaxes as far as it does from below, so no barrier was found on the way in. What holds it back is the depth of its minimum. In r²SCAN+rVV10 the opening holds the atom 8.1 eV more tightly than the perfect sheet does, so getting away costs more than passing.", "r²SCAN+rVV10": 0.0}, {"member": "a six-atom hole (one ring) whose 6 rim atoms are replaced by N", "note": "From above the atom relaxes as far as it does from below, so no barrier was found on the way in. What holds it back is the depth of its minimum. In r²SCAN+rVV10 the opening holds the atom 4.3 eV more tightly than the perfect sheet does, so getting away costs more than passing.", "r²SCAN+rVV10": 0.0}, {"member": "a six-atom hole (one ring) whose 6 rim atoms are replaced by O", "r²SCAN+rVV10": 0.3, "HSE06+rVV10": 0.57, "rev-vdW-DF2": 0.52, "RPBE": 0.87}, {"member": "a six-atom hole (one ring) whose 6 rim atoms each carry one F", "note": "A trap lies on the path, out of which the atom has to climb about 7.1 eV in r²SCAN+rVV10, more than the barrier from above.", "r²SCAN+rVV10": 1.17, "HSE06+rVV10": 1.46, "rev-vdW-DF2": 1.02, "RPBE": 1.08}, {"member": "a six-atom hole (one ring) whose 6 rim atoms each carry one H", "note": "A trap lies on the path, out of which the atom has to climb about 2.3 eV in r²SCAN+rVV10, more than the barrier from above. In r²SCAN+rVV10 the cell's moment is 5 μB at the upper landing and 3 at the top, so the barrier assumes that the spin changes freely on the way.", "r²SCAN+rVV10": 0.61, "HSE06+rVV10": 0.8, "rev-vdW-DF2": 0.33, "RPBE": 0.61}], "agreement": {"margin": 0.1, "all methods": {"on_each_member's_sign": {"agree": 13, "disagree": 0, "too_close_to_tell": 1}, "on_each_pair's_order": {"agree": 79, "disagree": 6, "too_close_to_tell": 6}}, "HSE06+rVV10 against r²SCAN+rVV10": {"on_each_member's_sign": {"agree": 13, "disagree": 0, "too_close_to_tell": 1}, "on_each_pair's_order": {"agree": 85, "disagree": 1, "too_close_to_tell": 5}, "mean_difference": 0.142, "mean_absolute_difference_as_percent_of_the_mean_size": 11.9, "mean_absolute_difference_in_changes_between_members_as_percent_of_their_mean_size": 14.5}, "rev-vdW-DF2 against r²SCAN+rVV10": {"on_each_member's_sign": {"agree": 13, "disagree": 0, "too_close_to_tell": 1}, "on_each_pair's_order": {"agree": 81, "disagree": 3, "too_close_to_tell": 7}, "mean_difference": -0.11, "mean_absolute_difference_as_percent_of_the_mean_size": 13.5, "mean_absolute_difference_in_changes_between_members_as_percent_of_their_mean_size": 18.8}, "RPBE against r²SCAN+rVV10": {"on_each_member's_sign": {"agree": 13, "disagree": 0, "too_close_to_tell": 1}, "on_each_pair's_order": {"agree": 84, "disagree": 2, "too_close_to_tell": 5}, "mean_difference": 0.0129, "mean_absolute_difference_as_percent_of_the_mean_size": 11.8, "mean_absolute_difference_in_changes_between_members_as_percent_of_their_mean_size": 16.3}}}, {"quantity": "the atom's binding energy in the deepest minimum that was found at the opening with the sheet's atoms in their places, from the free atom (positive where it binds), in eV", "methods_and_checks": ["Plane-wave PAW DFT in our DFT code, on a neutral, free-standing sheet. r²SCAN+rVV10 (in TaS₂ and NbS₂, rev-vdW-DF2) relaxed the minima and paths, which the learned potential PET-MAD-S 1.6 proposed, and the other functionals are single points at its structures. The barriers are unchecked, as we found no measured one for a metal's passage through a known opening. Against related measurements, mostly on supported sheets or bulk crystals, r²SCAN+rVV10 missed two of our marks. Taking a top under the free atom's energy plus 0.3 eV as passable, it gave 4 of 5 reported outcomes (3 of them inferred with DFT's help), but not the only one that was blocked, Au at bilayer silica. For K on graphene it gave a binding 46% (0.46 eV) stronger, and a height just over 7% lower, than those on graphite, against marks of 25% and 7%. It met our marks on 6 bond lengths in graphene's holes (1.2% off on average; 4 are EXAFS fits of N-doped carbon powders) and on adatoms' sites and magnetism (5 of 6 right, but not Co's site). The search can miss a lower path or minimum. A second one, with other random starts and twice the effort, moved 5 of 58 random cases' barriers by over 0.1 eV: one down by 0.4 eV (53%), and four up by 8 to 14%. Another learned potential led DFT to a barrier over 0.1 eV lower in 2 of 27 (by 4 to 5%), and to such a deeper minimum in 1 of 28 (by 7% of its binding). Cells about twice as large moved 10 barriers by 0.05 eV on average (1.5% of their mean, but 45% of the smallest), and their binding energies by up to 7%, though the cases that depend most on the k-mesh weren't among them. In 4 cases VASP, on the same structures, differed by up to 0.02 eV in the barrier (at most 8%) and up to 0.13 eV in the binding energy (29% of that one)."], "members": [{"member": "a 21.8° tilt boundary of pentagons and heptagons", "r²SCAN+rVV10": 0.7, "HSE06+rVV10": 0.53, "rev-vdW-DF2": 0.38, "RPBE": -0.11}, {"member": "a Stone–Wales defect", "note": "In its deepest minimum the guest has opened a bond of the sheet, and pushed one C 1.8 Å from its site. That minimum still counts, as each atom keeps at least half of its bonds.", "r²SCAN+rVV10": 2.88, "HSE06+rVV10": 2.3, "rev-vdW-DF2": 3.01, "RPBE": 2.12}, {"member": "no defect", "r²SCAN+rVV10": 0.16, "HSE06+rVV10": 0.01, "rev-vdW-DF2": 0.05, "RPBE": -0.55}, {"member": "a single C vacancy", "r²SCAN+rVV10": 8.13, "HSE06+rVV10": 7.96, "rev-vdW-DF2": 8.32, "RPBE": 7.39}, {"member": "a single C vacancy whose 3 rim atoms are replaced by N", "note": "In r²SCAN+rVV10 a minimum with an atom of the sheet out of its place lies 2.54 eV deeper.", "r²SCAN+rVV10": 4.42, "HSE06+rVV10": 4.06, "rev-vdW-DF2": 4.67, "RPBE": 3.6}, {"member": "a divacancy", "r²SCAN+rVV10": 8.39, "HSE06+rVV10": 8.18, "rev-vdW-DF2": 8.02, "RPBE": 6.83}, {"member": "a divacancy rebuilt as three pentagons and three heptagons", "r²SCAN+rVV10": 2.06, "HSE06+rVV10": 1.66, "rev-vdW-DF2": 2.15, "RPBE": 1.19}, {"member": "a divacancy whose 4 rim atoms are replaced by N", "r²SCAN+rVV10": 7.16, "HSE06+rVV10": 6.98, "rev-vdW-DF2": 6.92, "RPBE": 5.7}, {"member": "a divacancy whose 4 rim atoms are replaced by N and O in turn", "note": "In r²SCAN+rVV10 a minimum with an atom of the sheet out of its place lies 2.0 eV deeper. In its deepest minimum the guest has opened a bond of the sheet, and pushed one O 2.2 Å from its site. That minimum still counts, as each atom keeps at least half of its bonds.", "r²SCAN+rVV10": 4.35, "HSE06+rVV10": 3.92, "rev-vdW-DF2": 4.24, "RPBE": 3.38}, {"member": "a divacancy whose 4 rim atoms are replaced by O", "note": "In r²SCAN+rVV10 a minimum with an atom of the sheet out of its place lies 1.81 eV deeper.", "r²SCAN+rVV10": 2.75, "HSE06+rVV10": 2.21, "rev-vdW-DF2": 2.57, "RPBE": 1.66}, {"member": "a divacancy whose 4 rim atoms each carry one H", "note": "In r²SCAN+rVV10 a minimum with an atom of the sheet out of its place lies 1.38 eV deeper.", "r²SCAN+rVV10": 2.85, "HSE06+rVV10": 2.49, "rev-vdW-DF2": 3.06, "RPBE": 2.08}, {"member": "a trivacancy", "r²SCAN+rVV10": 9.45, "HSE06+rVV10": 9.32, "rev-vdW-DF2": 9.29, "RPBE": 8.07}, {"member": "a four-atom hole (one C and its three neighbours)", "r²SCAN+rVV10": 6.49, "HSE06+rVV10": 6.37, "rev-vdW-DF2": 5.96, "RPBE": 4.76}, {"member": "a four-atom hole (one C and its three neighbours) whose 6 rim atoms each carry one H", "note": "In r²SCAN+rVV10 a minimum with an atom of the sheet out of its place lies 1.71 eV deeper.", "r²SCAN+rVV10": 1.88, "HSE06+rVV10": 1.74, "rev-vdW-DF2": 2.12, "RPBE": 1.28}, {"member": "a six-atom hole (one ring)", "r²SCAN+rVV10": 8.29, "HSE06+rVV10": 8.24, "rev-vdW-DF2": 9.14, "RPBE": 8.41}, {"member": "a six-atom hole (one ring) whose 6 rim atoms are replaced by N", "r²SCAN+rVV10": 4.47, "HSE06+rVV10": 3.92, "rev-vdW-DF2": 4.52, "RPBE": 3.64}, {"member": "a six-atom hole (one ring) whose 6 rim atoms are replaced by O", "note": "In r²SCAN+rVV10 a minimum with an atom of the sheet out of its place lies 1.6 eV deeper.", "r²SCAN+rVV10": 2.34, "HSE06+rVV10": 1.82, "rev-vdW-DF2": 2.17, "RPBE": 1.3}, {"member": "a six-atom hole (one ring) whose 6 rim atoms each carry one F", "note": "In r²SCAN+rVV10 a minimum with an atom of the sheet out of its place lies 5.9 eV deeper.", "r²SCAN+rVV10": 0.87, "HSE06+rVV10": 0.57, "rev-vdW-DF2": 0.57, "RPBE": 0.0}, {"member": "a six-atom hole (one ring) whose 6 rim atoms each carry one H", "note": "In r²SCAN+rVV10 a minimum with an atom of the sheet out of its place lies 1.7 eV deeper.", "r²SCAN+rVV10": 0.8, "HSE06+rVV10": 0.55, "rev-vdW-DF2": 0.55, "RPBE": 0.05}], "agreement": {"margin": 0.1, "all methods": {"on_each_member's_sign": {"agree": 15, "disagree": 2, "too_close_to_tell": 2}, "on_each_pair's_order": {"agree": 156, "disagree": 2, "too_close_to_tell": 13}}, "HSE06+rVV10 against r²SCAN+rVV10": {"on_each_member's_sign": {"agree": 18, "disagree": 0, "too_close_to_tell": 1}, "on_each_pair's_order": {"agree": 159, "disagree": 0, "too_close_to_tell": 12}, "mean_difference": -0.295, "mean_absolute_difference_as_percent_of_the_mean_size": 7.2, "mean_absolute_difference_in_changes_between_members_as_percent_of_their_mean_size": 5.6}, "rev-vdW-DF2 against r²SCAN+rVV10": {"on_each_member's_sign": {"agree": 18, "disagree": 0, "too_close_to_tell": 1}, "on_each_pair's_order": {"agree": 160, "disagree": 1, "too_close_to_tell": 10}, "mean_difference": -0.0384, "mean_absolute_difference_as_percent_of_the_mean_size": 6.1, "mean_absolute_difference_in_changes_between_members_as_percent_of_their_mean_size": 9.9}, "RPBE against r²SCAN+rVV10": {"on_each_member's_sign": {"agree": 15, "disagree": 2, "too_close_to_tell": 2}, "on_each_pair's_order": {"agree": 160, "disagree": 2, "too_close_to_tell": 9}, "mean_difference": -0.928, "mean_absolute_difference_as_percent_of_the_mean_size": 22.8, "mean_absolute_difference_in_changes_between_members_as_percent_of_their_mean_size": 12.5}}}]}